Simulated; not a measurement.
{"formula": "CaP2", "space_group": "P2_1/c", "property": "electronic permittivity and Born charges", "method": {"name": "HSE06 perturbation theory, with the ions held, on the structure from r²SCAN", "program": "dft", "known_error": "In our tests of HSE06 on 19 crystals without moments, the electronic permittivity was typically 2% from the measured one, and at worst 35% too low."}, "notes": ["The indices and the reflectance, at normal incidence, hold well below the gap and above the vibrations, and the polarisability is by Clausius and Mossotti's relation. A single permittivity is a mean over directions, and the single index and the reflectance follow from the mean electronic permittivity. The principal indices are listed lowest first, and the birefringence is their spread.", "Tensors have x along a and y in the plane of a and b, and a Born tensor is that of the atom at its site's listed position, with a row for each direction of the field. An element's sites are numbered in the structure's order.", "The structure's stability wasn't tested in HSE06."], "caution": "Some of these results are doubtful; see the notes after them.", "structure": {"cell": {"a": 5.895, "b": 11.537, "c": 7.35, "beta": 127.43}, "sites": [["Ca", "2a", 0, 0, 0], ["Ca", "4e", 0.3135, 0.1687, 0.6988], ["P", "4e", 0.1413, 0.6832, 0.3182], ["P", "4e", 0.2575, 0.6336, 0.9072], ["P", "4e", 0.4306, 0.5973, 0.2666]], "relaxed_in": "r²SCAN", "starting_structure": "a guess, made by putting other elements into another crystal's structure, and relaxing or resizing it with learned potentials"}, "values": {"electronic_permittivity": 8.37, "refractive_index": 2.89, "principal_refractive_indices": [2.707, 2.844, 3.115], "birefringence": 0.408, "reflectance_below_the_gap": 0.236, "electronic_polarisability_Å3_per_formula_unit": 11.2, "electronic_permittivity_tensor": [[8.25, 0, -1.16], [0, 8.09, 0], [-1.16, 0, 8.78]], "born_charges_e": [{"site": "Ca1", "mean": 2.71, "tensor": [[2.59, -0.1, 0.13], [0.22, 2.95, 0.15], [0.3, -0.41, 2.6]]}, {"site": "Ca2", "mean": 2.49, "tensor": [[2.76, -0.05, 0.34], [-0.07, 2.1, 0.2], [0.08, 0.22, 2.62]]}, {"site": "P1", "mean": -1.26, "tensor": [[-1.28, 0.07, 0.15], [-0.3, -0.73, 0.45], [0.16, 0.07, -1.76]]}, {"site": "P2", "mean": -1.27, "tensor": [[-1.5, -0.07, -0.14], [0.21, -1.32, -0.56], [-0.15, -0.51, -1.0]]}, {"site": "P3", "mean": -1.32, "tensor": [[-1.27, -0.16, -0.42], [0.2, -1.53, 0.28], [-0.23, -0.14, -1.16]]}]}, "ground_state": {"method": "r²SCAN", "program": "dft", "energy_above_hull_meV_per_atom": 45, "magnetic_order": "none"}, "notes_on_the_results": {"notes": ["Where the gap without exact exchange is narrow or closed, as it is here, HSE06's electronic permittivity can be far off.", "The remaining notes are on the crystal's structure and ground state.", "Learned potentials relaxed some other structures of this formula and put them higher, and DFT didn't calculate them, so one may still be lower.", "At its size, the gap in r²SCAN is typically 20 to 40% too narrow, by our tests, and can be under half the real one."]}, "run_times": {"this_property": ["HSE06 single point (18 atoms, 18 k-points): 24 s on 16 vCPUs (Intel Xeon).", "HSE06 DFPT permittivity and Born charges with their ground state (18 atoms, 18 k-points, further k-points of its own for the field's response): 9.7 min on 32 vCPUs (Intel Xeon).", "Together these used 5.3 vCPU-hours."]}}